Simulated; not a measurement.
{"formula": "Yb2Zn3Ge3", "space_group": "C2/m", "property": "surface energy and work function", "of": {"face": "(0 1 0)", "termination": "Yb2Zn3Ge3, with Yb2Zn3Ge3 at 2.13 Å beneath it as cut"}, "method": {"name": "r²SCAN on a slab", "program": "dft", "known_error": "In our r²SCAN tests, work functions were 0.2 eV too low on average and up to 0.7 (37 faces of 16 crystals), and five elements' mean surface energies within 21% of measurement; compounds' are untested."}, "notes": ["The surface stress is rough: in our test on one face of a metal, it went from 0.8 to 1.9 N/m with the mesh and the thickness.", "The cut breaks 13.9 Yb–Ge (2.96 to 3.11 Å), 13.9 Yb–Zn (3.06 to 3.47 Å) and 8.3 Zn–Ge (2.47 to 2.69 Å) bonds per nm², besides 2.8 Zn–Zn (3.19 Å) contacts, for the two new faces together.", "The slab is bare and stoichiometric. A learned potential (PET-OMat) chose its cut and starting positions, from which r²SCAN relaxed it, with its middle held. A reconstruction may have been missed, and no other thickness was tried.", "The values leave out spin–orbit coupling.", "The remaining notes are on the crystal's structure and ground state.", "r²SCAN binds trivalent Yb too weakly, by about 0.6 eV for each Yb atom beyond its usual error, and divalent YbCl₂ by 0.4, in our tests against measurement. It also puts Yb's filled 4f levels too high, which narrows the gap of a compound of divalent Yb or closes it."], "caution": "The crystal's structure or ground state is in some doubt; see the notes after the results.", "structure": {"cell": {"a": 15.644, "b": 4.259, "c": 11.404, "beta": 126.16}, "sites": [["Yb", "4i", 0.0666, 0, 0.4119], ["Yb", "4i", 0.2374, 0, 0.8316], ["Zn", "4i", 0.0774, 0, 0.1419], ["Zn", "4i", 0.2665, 0, 0.4], ["Zn", "4i", 0.4395, 0, 0.1719], ["Ge", "4i", 0.1205, 0, 0.9641], ["Ge", "4i", 0.3463, 0, 0.6793], ["Ge", "4i", 0.4146, 0, 0.3753]], "relaxed_in": "r²SCAN", "starting_structure": "a calculated one from the Materials Project", "slab": {"atoms": 80, "thickness_A": 10.6, "surface_cell": {"a": 11.4, "b": 12.82, "gamma": 80.2}}}, "values": {"surface_energy_J_per_m2": 1.1, "work_function_eV": 3.98, "tensile_surface_stress_averaged_over_directions_N_per_m": 1.0, "outer_atoms_move_out_from_slab_middle_A": {"Ge": {"least": 0.03, "greatest": 0.23}, "Yb": -0.08, "Zn": {"least": -0.08, "greatest": 0.05}}}, "ground_state": {"method": "r²SCAN", "program": "dft", "energy_above_hull_meV_per_atom": 0, "magnetic_order": "none"}, "notes_on_the_results": {"notes": ["The remaining notes are on the crystal's structure and ground state.", "Spin–orbit coupling takes the ground state's density of states at the Fermi level from 0.55 to 2.03 per eV per atom. So large a change may come from a sharp peak, and is then unreliable."]}, "run_times": {"this_property": ["The learned potential PET-OMat, first guess at the structure, which DFT may not use (16 atoms): 14 s on 4 vCPUs (Intel Xeon).", "The learned potential PET-OMat, screening and relaxations of candidate slabs, 3 runs (at most 112 atoms): from 53 s (1 face) to 5.4 min (14 faces) on 16 vCPUs, summing to 7.2 min.", "r²SCAN relaxation in a fixed cell, 3 runs (cell with vacuum): from 77 s (32 atoms, 36 k-points, 5 steps) to 3.2 min (32 atoms, 45 k-points, 7 steps) on 16 vCPUs (Intel Xeon), summing to 7.5 min.", "r²SCAN single point, 6 runs: from 62 s (32 atoms, 65 k-points, cell with vacuum) to 3.2 min (80 atoms, 25 k-points, cell with vacuum) on 16 vCPUs (Intel Xeon), summing to 13 min.", "Together these used 7.4 vCPU-hours.", "These runs were for 3 cuts of its faces together."]}}